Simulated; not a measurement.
{"formula": "Ba3SiO5", "space_group": "I4/mcm", "property": "point defect", "of": {"defect": "interstitial Ba"}, "method": {"name": "HSE06 supercell at one k-point, with the atoms held where r²SCAN left them after a search in PBEsol, and corrected for its size", "program": "VASP 6.6.1, with our DFT code for the band gap and the permittivities, and pydefect 0.10.1 for the correction", "known_error": "This sort of defect wasn't checked systematically, but donors' levels deeper than 0.1 eV were 0.3 eV from measured ones on average, and anion vacancies' 0.5 eV."}, "notes": ["Charges from +2 to −2 were calculated, in a supercell of 72 atoms whose images lie 10.3 Å apart. There, at one mean-value k-point, away from Γ, VASP relaxed eleven defect structures with PBEsol, and then, with r²SCAN, the best at each charge that the defect held. A relaxation stops, often at its first step in the second functional, once it is predicted to gain under 4 meV more in the first or 8 meV in the second, and that gain is counted. One that runs out of steps may have up to 50 meV left. The size correction (after Kumagai and Oba) uses a static permittivity of 20 to 28 by axis.", "The study in r²SCAN has these doubts. A charge more negative than 0 would be unusual for this defect, and isn't counted. Its last electrons may be trapped on the host's atoms beside it. Whether a charge more negative than 0 is stable isn't known, since that turns on an energy that this method can't give. The hybrid ran only on its structures, so a level beside a charge of −1 isn't settled here either.", "Only its likeliest places were calculated, so a lower one may have been missed. Only the nearest neighbours are listed, so longer bonds may be left out.", "The remaining notes are on the crystal's structure and ground state.", "The gap in r²SCAN is typically 20 to 30% too narrow, by our tests."], "caution": "Some of these results are doubtful; see the notes after them.", "values": {"host_band_gap_eV": 5.01, "stable_charges": [2, 0], "further_charges_may_be_stable": true, "transition_levels": [{"charges": "+2/0", "above_valence_band_eV": 4.01, "below_conduction_band_eV": 1.01}]}, "structure": {"cell": {"a": 7.299, "c": 11.273}, "sites": [["Ba", "4a", 0, 0, 0.25], ["Ba", "8h", 0.1824, 0.6824, 0], ["Si", "4b", 0, 0.5, 0.25], ["O", "4c", 0, 0, 0], ["O", "16l", 0.1272, 0.6272, 0.3373]], "relaxed_in": "r²SCAN", "starting_structure": "a measured one from the Crystallography Open Database"}, "ground_state": {"method": "r²SCAN", "program": "our DFT code", "energy_above_hull_meV_per_atom": 0, "magnetic_order": "none"}, "notes_on_the_results": {"notes": ["VASP then ran HSE06 on five of the defect's structures and on the perfect cell, with the atoms held. Those are the states that were stable in r²SCAN or might become so, and the hybrid hasn't tested any other charge. The valence-band top is the perfect cell's highest level, moved by r²SCAN's step from its k-point to the true top, and the gap of 5.0 eV is HSE06's by our DFT code.", "As the Fermi level rises through the gap, the defect's charge seems to go from +2 to 0, then −1, then −2. (+2/0) lies 4.01 eV above the valence-band top and 1.01 eV below the conduction-band bottom. It takes more than one electron at once, but there the charge +1 lies 0.04 eV higher, so near that a negative U isn't shown. (0/−1) isn't settled, and came out 4.36 eV above the valence-band top and 0.66 eV below the conduction-band bottom. (−1/−2) isn't settled, and came out 4.77 eV above the valence-band top and 0.24 eV below the conduction-band bottom.", "Counting from the valence-band top, the study from r²SCAN's energies, in the same gap, has (+2/+1) at 3.97 eV; (+1/0) at 4.03 eV; (0/−1) at 4.29 eV; (−1/−2) at 4.68 eV. Not all of that study's levels are settled.", "At a charge of +2, it has 6 O at 2.43 to 2.75 Å and 1 Ba at 2.84 Å, and one Ba atom has moved 1.4 Å away from it. At a charge of 0, it has 5 O at 2.48 to 2.96 Å, 1 Si at 2.88 Å and 2 Ba at 2.93 Å, and 2 Ba atoms have moved 0.9 to 1.0 Å away from it. At a charge of −1, with one unpaired electron and 67% of the atoms' spin on two Ba, it has 5 O at 2.58 to 3.06 Å, 2 Ba at 2.85 to 2.98 Å and 1 Si at 2.88 Å, and 2 O atoms have moved 0.8 to 0.9 Å away from it. At a charge of −2, it has 4 O at 2.57 to 2.72 Å, 2 Ba at 2.86 to 2.97 Å and 1 Si at 2.91 Å, and 2 Ba atoms have moved 0.9 to 1.0 Å away from it.", "That near the conduction-band bottom, and at so high a charge, (−1/−2) may not lie in the gap at all, given the error of the correction for the cell's size.", "HSE06 often makes so wide a gap too narrow, by a few tenths of an eV or, in the widest, by over 2 eV, so levels may lie further from one edge or both than is given, and one just inside the true gap may be missed."]}, "run_times": {"this_property": ["Our DFT code, r²SCAN single point (18 atoms, 32 k-points): 8 s on 4 vCPUs (AMD EPYC).", "Our DFT code, HSE06 single point with band energies (18 atoms, 16 k-points, bands at 1 k-point): 31 s on 16 vCPUs (AMD EPYC).", "Our DFT code, r²SCAN single point with band energies (18 atoms, 75 k-points, bands at 4 k-points): 6 s on 4 vCPUs (AMD EPYC).", "Our DFT code, r²SCAN DFPT Γ-point phonons, permittivity and Born charges with their ground state (18 atoms, 32 k-points, 32-point k-mesh for the density and further k-points of its own for the field's response): 26 s on 16 vCPUs (AMD EPYC).", "pydefect, finite-size charge corrections, 17 runs: 2 to 4 s each on 4 vCPUs, summing to 36 s.", "Its runs, timed or not, include those on the perfect crystal, and the semilocal search for the defect's structures."]}}